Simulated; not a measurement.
{"formula": "Fe3Pt", "space_group": "I4/mmm", "property": "magnetic ground state among collinear orders", "method": {"name": "r²SCAN", "program": "dft", "known_error": "On metals of V to Ni other than oxides and halides in our tests, it told rightly whether a magnet has a net moment or is an antiferromagnet in 82 of 96, made strong magnets' net moments 14% too large on average, and gave moments to 13 of 22 that have no magnetic order. Its competing phases and elements may have used any of our builds. Put on one zero, their energies agreed within 0.13 meV per atom in nine of ten, but about one magnetic run in fifty ended in another state."}, "notes": ["The moments are spins alone, and a site's is that within a sphere whose radius is about 0.4 of its atom's shortest bond.", "A label such as Fe1 counts that element's sites, in the structure's order.", "The values with spin–orbit coupling rest on a further run, with no atom moved and the spins started along c. All the others leave it out.", "Moments that are too large can reverse the polarisation's sign, as they do in iron.", "r²SCAN puts the magnetic metals Cr, Fe and Co too low in energy beside many of their compounds, so one that has been made can seem unstable, most of all where that element is among its competing phases.", "In our tests r²SCAN made most magnetic metals' net moments too large, a few by over half. A weak moment can be several times too large, and even a large one may not be real."], "caution": "Some of these results are doubtful; see the notes after them.", "values": {"magnetic_order": "ferromagnetic", "kind_of_order_is_decided_in_this_method": true, "net_moment_μB_per_formula_unit": 9.27, "magnetisation_T": 2.06, "site_moments_μB": {"Fe1": 3.15, "Fe2": 3.04, "Pt": 0.44}, "spin_polarisation_at_fermi_level_percent": -48, "with_spin_orbit": {"sizes_of_spin_moments_μB": {"Fe": {"from": 3.04, "to": 3.14}, "Pt": 0.44}, "net_spin_moment_μB_per_formula_unit": 9.25}, "without_it_on_the_same_k_points": {"sizes_of_spin_moments_μB": {"Fe": {"from": 3.04, "to": 3.15}, "Pt": 0.44}, "net_spin_moment_μB_per_formula_unit": 9.27}, "list_of_orders": [{"order": "parallel spins", "energy_meV_per_magnetic_atom": 0}, {"order": "spins opposed in none of the Fe2–Fe2 pairs at 2.56 Å and half of the Fe1–Fe2 pairs at 2.70 Å", "energy_meV_per_magnetic_atom": 156}, {"order": "spins opposed in 1/4 of the Fe2–Fe2 pairs at 2.56 Å and 1/4 of the Fe1–Fe2 pairs at 2.70 Å", "energy_meV_per_magnetic_atom": 166}, {"order": "spins opposed in all of the Fe2–Fe2 pairs at 2.56 Å and half of the Fe1–Fe2 pairs at 2.70 Å", "energy_meV_per_magnetic_atom": 299}]}, "measured": ["Measured on Fe3Pt (Cu3Au type, Pm-3m): ordered moment 0.5 μB (for Pt, 4.2 K, atomically ordered).", "Measured on Fe3Pt (ordered fcc, Pm-3m): ordered moment 0.5 μB (for Pt).", "Measured on Fe3Pt (Cu3Au (L1_2) type, ordered, Pm-3m): saturation moment per atom 2.2 μB (extrapolated to 0 K, magnetization).", "Measured on Fe3Pt (Cu3Au type, Pm-3m): saturation moment per atom 2.24 μB (0 K, ordered state).", "Measured on Fe0.75Pt0.25 (Pm-3m): saturation moment per atom 2.15 μB."], "structure": {"cell": {"a": 3.618, "c": 8.023}, "sites": [["Fe", "2a", 0, 0, 0], ["Fe", "4d", 0, 0.5, 0.25], ["Pt", "2b", 0, 0, 0.5]], "relaxed_in": "r²SCAN", "starting_structure": "a calculated one from the Open Quantum Materials Database"}, "ground_state": {"method": "r²SCAN", "program": "dft", "energy_above_hull_meV_per_atom": 49}, "notes_on_the_results": {"notes": ["By their coarse meshes of k-points, the list's energies can be several meV off.", "The polarisation is averaged over about 0.1 eV, and is negative since it favours the minority spin.", "The crystal lies 49 meV per atom above another structure of this formula, one from Alexandria in space group Pm-3n.", "This is the lowest state found from 12 collinear starts. The list's distances and energies, per Fe, are from rougher runs with fewer k-points, on the structure relaxed from parallel spins. With the two compared states relaxed and with the full k-points, the best other state of this shape lies 150 meV per Fe higher. One opposed order ends in a cell of another shape, which differs from this one by a strain of up to 10%, and lies 101 meV per Fe above this state. That isn't a coupling of the spins. The list leaves out further states, from +171 up."]}}